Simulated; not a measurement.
{"formula": "Rb2Hg2UI6", "space_group": "C2/m", "property": "magnetic ordering temperature, exchange couplings and magnons", "method": {"name": "r²SCAN+rVV10 fit to collinear orders' energies, with a classical Monte Carlo", "program": "The DFT code and UppASD 6.0.2", "known_error": "Our tests had too few crystals with such spins to give its error."}, "notes": ["The couplings are from the energies of collinear orders, with the relaxed crystal held. 10 runs were made, in cells of up to 22 atoms. The k-meshes have 24 points.", "The Curie–Weiss temperature is much rougher than an ordering temperature, and can have the wrong sign where couplings compete.", "With the same couplings, quantum spins S would have mean-field and Curie–Weiss temperatures (S + 1)/S times as large as these classical ones.", "The remaining notes are on the crystal's structure and ground state.", "A partly filled 5f shell has several states in r²SCAN, and a calculation can end in one that is up to 0.1 eV per atom above the lowest, with another gap and another ranking of the magnetic orders.", "The ground state's moments on uranium are the spins alone, without the orbital moments that spin–orbit coupling brings. The real moments on uranium, and their order, may be quite different, or they may vanish.", "r²SCAN puts the filled 5f levels of uranium too high and the empty ones too low, so the real gap may be much wider than r²SCAN's, as it was by 1.5 to 2 eV in our tests of three dioxides.", "With spin–orbit coupling a gap in r²SCAN+rVV10 is usually too narrow, so it needn't be nearer the real one than the gap without.", "r²SCAN+rVV10 can choose the wrong magnetic order, or give one to a crystal that really has none."], "caution": "Some of these results are doubtful; see the notes after them.", "values": {"neel_temperature_K": null}, "structure": {"cell": {"a": 8.295, "b": 16.432, "c": 8.256, "beta": 118.25}, "sites": [["Rb", "4g", 0, 0.3201, 0], ["Hg", "4h", 0, 0.1861, 0.5], ["U", "2a", 0, 0, 0], ["I", "4i", 0.2053, 0, 0.7793], ["I", "8j", 0.2525, 0.1295, 0.2509]], "relaxed_in": "r²SCAN+rVV10", "starting_structure": "a calculated one from the Alexandria database"}, "ground_state": {"method": "r²SCAN+rVV10", "program": "dft", "energy_above_hull_meV_per_atom": 114, "magnetic_order": "antiferromagnetic"}, "notes_on_the_results": {"notes": ["The fit is too poor for any of the figures below to be given as a value. Such a misfit comes from couplings of more than two spins, from orbitals that are filled differently in different orders, or from longer couplings than could be fitted.", "They are fitted to E = −Σ J e·e over pairs of unit vectors, so a positive J favours parallel spins. There are 4 couplings, out to 9.2 Å, which take in those of longer bonds. Of the couplings, 3 are too small to tell from none, and taken as none. The fit misses the energies by 0.51 meV per spin, where those energies span 2.3 meV per spin. The spins are U 2.0 μB, by the orders' net moments. Spin–orbit coupling is left out, and the functional describes the f moments of U badly, so what follows may be far from the truth.", "The chief couplings in meV, each with the first atom's number of such neighbours and how their spins lie: U–U −0.38 (4 at 9.20 Å, opposed).", "All of one atom's couplings add up to: U +1.53 meV. In such a sum each counts as positive where it favours this order. In the model, parallel spins lie 1.5 meV per spin above this order, with the structure held.", "In the model this order is stable against every small turn, so no spiral, canting or other order lies lower.", "In a classical Monte Carlo (UppASD) it orders at 2.4 K, against 5.9 K in mean field. In one direction its order has next to no stiffness, since its layers or chains are hardly coupled or since couplings cancel, and a lone layer or chain of such spins never quite orders. So the Monte Carlo's figure is only an estimate: the temperature at which the order spreads across the finite sample that was simulated, or across one of its layers. Whether and where the real crystal orders would depend on its anisotropy and on quantum fluctuations, which are left out. The Curie–Weiss temperature is −5.9 K for these classical spins.", "Magnons, by UppASD's linear spin-wave theory without anisotropy: their band is 1.5 meV wide, and long waves travel at 1.9 km/s in the fastest direction. The long waves' speed in the slowest direction couldn't be settled. But the long waves depend too much on distant couplings for that to be given as a value.", "The remaining notes are on the crystal's structure and ground state.", "The crystal's relaxation moved far from the starting structure.", "The crystal's strongest bonds, judged by their lengths, formed layers before its relaxation, and now form a three-dimensional network.", "The spins lie 8.3 Å or more apart and hardly couple, so they would be paramagnetic at all but the lowest temperatures.", "The ground state's band edges weren't searched for again with spin–orbit coupling, so its gap with that may be too wide."]}, "run_times": {"this_property": ["r²SCAN+rVV10 single point, 10 runs (22 atoms, 24 k-points, spin-polarised): 16 to 79 s each on 16 vCPUs, summing to 8.2 min.", "UppASD, classical Heisenberg Monte Carlo temperature scan with the model's ground state and spin waves (2 spins and 4 couplings per cell, supercells of some thousands of spins): 54 s on 16 vCPUs (AMD EPYC).", "Together these used 2.4 vCPU-hours."]}}